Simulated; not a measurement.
{"formula": "Y3As2S", "space_group": "Immm", "property": "orbital make-up of the electronic states", "method": {"name": "r²SCAN, with Löwdin's projections of the states", "program": "our DFT code", "known_error": "In our tests on 61 crystals, our DFT code and VASP agreed within 0.05 eV on a centre and 1 point on a share nine times in ten, but another choice of orbitals often changes a share by 10 to 60% of itself, and typically moves a centre by 0.1 eV, or by 0.3 for an early metal's d and 0.7 for a metal's p."}, "notes": ["Our DFT code projects the states on free atoms' orbitals, made orthogonal by Löwdin's method, and our own script averages over energy, so counts and shares are approximate.", "A shell's centre is the mean energy of the middle 80% of its filled states, over all its element's atoms, and its marks are the means around their 10% and 90% points. Its count includes its share of the bonds, so a formally empty shell has one too.", "Energies are from the Fermi level, and states are counted down to −17 eV. A shell may have gaps between its marks, so its centre is a mean and needn't be a level. Weight in a distant band can pull a mark far out, and the centre too.", "Densities of states are of both spins, and are converged to about 5%, except beside narrow peaks and in dips. Those at the Fermi level are averaged over about 0.1 eV, so beside a steep edge they take in its tail.", "The rest of the states lies in shells that aren't named, such as most elements' outer s, or in no orbital, as between the atoms. Most metals' empty p shells aren't projected on, so their neighbours' counts and shares take in part of that weight.", "The d shell of Y is wide enough to take in part of the neighbours' states, so its weight in the filled states and at the Fermi level can be too high."], "structure": {"cell": {"a": 4.057, "b": 5.728, "c": 12.144}, "sites": [["Y", "2a", 0, 0, 0], ["Y", "4i", 0, 0, 0.3329], ["As", "4j", 0.5, 0, 0.1665], ["S", "2d", 0.5, 0, 0.5]], "relaxed_in": "r²SCAN", "starting_structure": "a calculated one from the Alexandria database"}, "values": {"filled_shells": {"Y 4d": {"electrons_per_atom": 2.0, "centre_eV": null, "lower_mark_eV": null, "upper_mark_eV": -0.9}, "As 4s": {"electrons_per_atom": 1.5, "centre_eV": -11.33, "lower_mark_eV": -11.7, "upper_mark_eV": -10.8}, "As 4p": {"electrons_per_atom": 4.0, "centre_eV": -3.21, "lower_mark_eV": -4.5, "upper_mark_eV": -2.2}, "S 3p": {"electrons_per_atom": 4.7, "centre_eV": -5.09, "lower_mark_eV": -5.8, "upper_mark_eV": -3.7}}, "states_at_the_fermi_level_per_eV_per_atom": 0.25, "mean_states_per_eV_per_atom_in_ranges_from_the_fermi_level": {"−1.5 to 0 eV": 0.11, "−0.3 to 0 eV": 0.21, "0 to 0.3 eV": 0.28, "0 to 1.5 eV": 0.44}, "shares_at_the_fermi_level_percent": {"Y 4d": 81, "As 4p": 10, "S 3p": 3, "the rest": 5}, "states_at_the_fermi_level_per_eV_per_atom_of_its_element": {"Y 4d": 0.4, "As 4s": 0.002, "As 4p": 0.078, "S 3p": 0.049}}, "ground_state": {"method": "r²SCAN", "program": "our DFT code", "energy_above_hull_meV_per_atom": 0, "magnetic_order": "none"}, "notes_on_the_results": {"notes": ["Part of Y 4d lies far down, among the s bands, which pull its lower mark down to −10.0 eV, and can pull its centre too, which comes out at −3.84 eV, so neither is given as a value.", "Within 1.5 eV of the Fermi level the density of states, per eV and atom and averaged over about 0.1 eV, is highest (0.68) at the upper end of that range. Within 1.5 eV of the Fermi level it is lowest (0.023) at −1.40 eV."]}, "run_times": {"this_property": ["Our DFT code, r²SCAN single point with density of states (6 atoms, 9×9×9 k-mesh, 17×17×17 k-mesh for the density of states): 22 s on 16 vCPUs (AMD EPYC)."]}}